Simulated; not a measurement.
{"formula": "NaScGe2O6", "space_group": "C2/c", "property": "orbital make-up of the electronic states", "method": {"name": "r²SCAN, with Löwdin's projections of the states", "program": "our DFT code", "known_error": "In our tests on 61 crystals, our DFT code and VASP agreed within 0.05 eV on a centre and 1 point on a share nine times in ten, but another choice of orbitals often changes a share by 10 to 60% of itself, and typically moves a centre by 0.1 eV, or by 0.3 for an early metal's d and 0.7 for a metal's p."}, "notes": ["Our DFT code projects the states on free atoms' orbitals, made orthogonal by Löwdin's method, and our own script averages over energy, so counts and shares are approximate.", "A shell's centre is the mean energy of the middle 80% of its filled states, over all its element's atoms, and its marks are the means around their 10% and 90% points. Its count includes its share of the bonds, so a formally empty shell has one too.", "What a shell has below the lowest energy that is counted, as in the 2s bands of N, O and F, is left out, so its count can be short.", "Energies are from the valence-band top, and states are counted down to −12 eV, or −17 for Ge 4s. A shell may have gaps between its marks, so its centre is a mean and needn't be a level. Weight in a distant band can pull a mark far out, and the centre too.", "The shares of the highest filled and the lowest empty state are means over any states that are degenerate with them. Those within 0.3 eV can differ, since a flatter band nearby can outweigh that state.", "The d shell of Sc is wide enough to take in part of the neighbours' states, so its weight in the filled states can be too high.", "The remaining notes are on the crystal's structure and ground state.", "The gap in r²SCAN is typically 20 to 30% too narrow, by our tests."], "caution": "Some of these results are doubtful; see the notes after them.", "structure": {"cell": {"a": 10.213, "b": 9.132, "c": 5.583, "beta": 107.47}, "sites": [["Na", "4e", 0, 0.1977, 0.25], ["Sc", "4e", 0, 0.599, 0.25], ["Ge", "8f", 0.2107, 0.0917, 0.7586], ["O", "8f", 0.1104, 0.4185, 0.1379], ["O", "8f", 0.1397, 0.0088, 0.9773], ["O", "8f", 0.1408, 0.2635, 0.6882]], "relaxed_in": "r²SCAN", "starting_structure": "a measured one from the Crystallography Open Database"}, "values": {"filled_shells": {"Sc 3d": {"electrons_per_atom": 1.2, "centre_eV": -2.34, "lower_mark_eV": -4.6, "upper_mark_eV": -0.7}, "Ge 4s": {"electrons_per_atom": 0.5, "centre_eV": -6.9, "lower_mark_eV": -8.9, "upper_mark_eV": -4.9}, "Ge 4p": {"electrons_per_atom": 1.0, "centre_eV": -3.72, "lower_mark_eV": -5.3, "upper_mark_eV": -1.8}, "O 2p": {"electrons_per_atom": 5.0, "centre_eV": -1.94, "lower_mark_eV": -5.0, "upper_mark_eV": -0.4}}, "shares_within_0.3_eV_of_the_valence_band_top_percent": {"O 2p": 97, "Sc 3d": 1, "Ge 4p": 1, "the rest": 2}, "shares_within_0.3_eV_of_the_conduction_band_bottom_percent": {"Ge 4s": 27, "O 2p": 13, "Sc 3d": 5, "Ge 4p": 2, "the rest": 53}, "shares_of_the_highest_filled_state_percent": {"O 2p": 98, "the rest": 1}, "shares_of_the_lowest_empty_state_percent": {"Ge 4s": 26, "O 2p": 10, "Sc 3d": 3, "Ge 4p": 1, "the rest": 59}}, "ground_state": {"method": "r²SCAN", "program": "our DFT code", "energy_above_hull_meV_per_atom": 0, "magnetic_order": "none"}, "notes_on_the_results": {"notes": ["The rest of the states lies in shells that aren't named, such as most elements' outer s, or in no orbital, as between the atoms. At the conduction-band bottom it is so large that the named shells are a poor description. Most metals' empty p shells aren't projected on, so their neighbours' counts and shares take in part of that weight."]}, "run_times": {"this_property": ["Our DFT code, r²SCAN single point with density of states (20 atoms, 80 k-points, 891-point k-mesh for the density of states): 37 s on 16 vCPUs (AMD EPYC)."]}}